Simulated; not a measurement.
{"material": "amorphous Be₀.₈Ti₀.₂O₁.₂ on 4H-SiC", "family": "amorphous insulators on GaN and silicon carbide", "design": {"channel": "4H-SiC", "host": "Be", "guest": "Ti", "share": 0.2, "nitrogen": 0}, "what": "one periodic stack of amorphous Be₀.₈Ti₀.₂O₁.₂ and 4H-SiC(0001), with two interfaces", "formula": "Be44Ti11C120H24O78Si120", "method": "Quenched from the melt with the learned potential PET-MAD, and partly relaxed in r²SCAN with the channel's inner planes held. The barriers use this stack's line-up, HSE06 edges for the channel, and dielectric-dependent PBE0 edges for the vibrating glass. The channel is two mirrored halves, whose backs are capped with hydrogen and face each other across a gap.", "check_against_measurements": {"summary": "Barriers for holes were compared with 18 photoemission values from three groups, mostly of simple oxides on GaN. A change of insulator within one group's values was 0.63 eV off, against 1.03 eV for predicting no change, but among the metal oxides alone it was hardly better than predicting no change. Barriers for electrons failed the same check (1.6 eV off, no better than no change), and oxynitrides, the interface's own dipole and the other properties are unchecked.", "properties": {"barrier for holes": {"bar": "missed, with an error in a change of 0.63 eV, where 0.5 was allowed and predicting no change gives 1.03", "least_change_taken_as_resolved": "0.65 eV"}}, "failed": {"barrier for electrons": "an error in a change of 1.63 eV, against a bar of 0.50 and 1.60 for predicting no change"}}, "known_limit": "Against 12 measured cases on GaN and SiC, ten of this method's conduction edges were within about 0.8 eV, as often high as low. MgO's was about 3 eV too low, and that of an oxide of Al and Ti 1.5 eV too high. So a change in the barrier for electrons between insulators was no better than predicting none.", "caveats": ["By our own rule, a cell is partly crystallised if its cations' strongest Bragg peak is over half a perfect crystal's. Glassy ones have 0.15 to 0.4 of it, and some lie between.", "The hybrid's gaps of these glasses can miss those of real films by about 2 eV either way. Silica's is 9.9 eV against a measured 8.9 (Afanas'ev and Stesmans, 2000), and MgO's barriers on GaN are 2.3 eV for holes and 0.1 for electrons, against a measured 1.2 and 2.8 (Supardan and colleagues, 2019)."], "quench_ps": 14.1, "partly_crystallised": false, "strongest_bragg_peak_of_the_cations": 0.187, "barriers_ev": {"electrons": 0.264, "holes": 2.725}, "r2scan_gap_at_one_k_point_ev": 1.775, "largest_force_left_ev_angstrom": 0.124, "structure_from_learned_potential": {"lattice_angstrom": [[9.228, 5.328, 0.0], [-9.228, 5.328, 0.0], [0.0, 0.0, 44.034]], "sites_fractional": [["Si", 0.9968, 0.5005, 0.6219], ["Si", 0.1667, 0.8333, 0.6197], ["Si", 0.0042, 0.0089, 0.6208], ["Si", 0.1727, 0.3377, 0.6221], ["Si", 0.3327, 0.666, 0.6225], ["Si", 0.3326, 0.1669, 0.6206], ["Si", 0.5012, 0.5012, 0.6231], ["Si", 0.6724, 0.8413, 0.6235], ["Si", 0.4944, 0.0001, 0.6234], ["Si", 0.6693, 0.3406, 0.6233], ["Si", 0.8416, 0.6724, 0.6247], ["Si", 0.8342, 0.1689, 0.6225], ["C", 0.1662, 0.6647, 0.6072], ["C", 0.3331, 0.0016, 0.6068], ["C", 0.1702, 0.1718, 0.6068], ["C", 0.3372, 0.5032, 0.6078], ["C", 0.5011, 0.836, 0.6096], ["C", 0.5015, 0.3351, 0.6085], ["C", 0.6701, 0.6702, 0.6106], ["C", 0.8357, 0.0044, 0.6072], ["C", 0.6653, 0.1693, 0.61], ["C", 0.8329, 0.5029, 0.6075], ["C", 0.0015, 0.8393, 0.6078], ["C", 0.0026, 0.3355, 0.6089], ["Si", 0.1664, 0.6657, 0.5649], ["Si", 0.3334, 0.0003, 0.5646], ["Si", 0.1671, 0.1675, 0.5645], ["Si", 0.334, 0.5006, 0.5651], ["Si", 0.5002, 0.8339, 0.5659], ["Si", 0.5007, 0.3339, 0.5653], ["Si", 0.6675, 0.6673, 0.5663], ["Si", 0.8335, 0.0005, 0.5649], ["Si", 0.6663, 0.1672, 0.566], ["Si", 0.8329, 0.5006, 0.5652], ["Si", 0.9996, 0.834, 0.5651], ["Si", 0.0005, 0.3337, 0.5655], ["C", 0.1667, 0.5, 0.551], ["C", 0.3333, 0.8333, 0.551], ["C", 0.1667, 1.0, 0.551], ["C", 0.3333, 0.3333, 0.551], ["C", 0.5, 0.6667, 0.551], ["C", 0.5, 0.1667, 0.551], ["C", 0.6667, 0.5, 0.551], ["C", 0.8333, 0.8333, 0.551], ["C", 0.6667, 1.0, 0.551], ["C", 0.8333, 0.3333, 0.551], ["C", 0.0, 0.6667, 0.551], ["C", 0.0, 0.1667, 0.551], ["Si", 0.1667, 0.5, 0.508], ["Si", 0.3333, 0.8333, 0.508], ["Si", 0.1667, 1.0, 0.508], ["Si", 0.3333, 0.3333, 0.508], ["Si", 0.5, 0.6667, 0.508], ["Si", 0.5, 0.1667, 0.508], ["Si", 0.6667, 0.5, 0.508], ["Si", 0.8333, 0.8333, 0.508], ["Si", 0.6667, 1.0, 0.508], ["Si", 0.8333, 0.3333, 0.508], ["Si", 0.0, 0.6667, 0.508], ["Si", 0.0, 0.1667, 0.508], ["C", 0.1667, 0.6667, 0.4937], ["C", 0.3333, 0.0, 0.4937], ["C", 0.1667, 0.1667, 0.4937], ["C", 0.3333, 0.5, 0.4937], ["C", 0.5, 0.8333, 0.4937], ["C", 0.5, 0.3333, 0.4937], ["C", 0.6667, 0.6667, 0.4937], ["C", 0.8333, 0.0, 0.4937], ["C", 0.6667, 0.1667, 0.4937], ["C", 0.8333, 0.5, 0.4937], ["C", 0.0, 0.8333, 0.4937], ["C", 0.0, 0.3333, 0.4937], ["Si", 0.1667, 0.6667, 0.4508], ["Si", 0.3333, 0.0, 0.4508], ["Si", 0.1667, 0.1667, 0.4508], ["Si", 0.3333, 0.5, 0.4508], ["Si", 0.5, 0.8333, 0.4508], ["Si", 0.5, 0.3333, 0.4508], ["Si", 0.6667, 0.6667, 0.4508], ["Si", 0.8333, 0.0, 0.4508], ["Si", 0.6667, 0.1667, 0.4508], ["Si", 0.8333, 0.5, 0.4508], ["Si", 0.0, 0.8333, 0.4508], ["Si", 0.0, 0.3333, 0.4508], ["C", 1.0, 0.5, 0.4366], ["C", 0.1667, 0.8333, 0.4366], ["C", 0.0, 0.0, 0.4366], ["C", 0.1667, 0.3333, 0.4366], ["C", 0.3333, 0.6667, 0.4366], ["C", 0.3333, 0.1667, 0.4366], ["C", 0.5, 0.5, 0.4366], ["C", 0.6667, 0.8333, 0.4366], ["C", 0.5, 1.0, 0.4366], ["C", 0.6667, 0.3333, 0.4366], ["C", 0.8333, 0.6667, 0.4366], ["C", 0.8333, 0.1667, 0.4366], ["Si", 1.0, 0.5, 0.3936], ["Si", 0.1667, 0.8333, 0.3936], ["Si", 0.0, 0.0, 0.3936], ["Si", 0.1667, 0.3333, 0.3936], ["Si", 0.3333, 0.6667, 0.3936], ["Si", 0.3333, 0.1667, 0.3936], ["Si", 0.5, 0.5, 0.3936], ["Si", 0.6667, 0.8333, 0.3936], ["Si", 0.5, 1.0, 0.3936], ["Si", 0.6667, 0.3333, 0.3936], ["Si", 0.8333, 0.6667, 0.3936], ["Si", 0.8333, 0.1667, 0.3936], ["C", 0.1667, 0.6667, 0.3793], ["C", 0.3333, 0.0, 0.3793], ["C", 0.1667, 0.1667, 0.3793], ["C", 0.3333, 0.5, 0.3793], ["C", 0.5, 0.8333, 0.3793], ["C", 0.5, 0.3333, 0.3793], ["C", 0.6667, 0.6667, 0.3793], ["C", 0.8333, 0.0, 0.3793], ["C", 0.6667, 0.1667, 0.3793], ["C", 0.8333, 0.5, 0.3793], ["C", 0.0, 0.8333, 0.3793], ["C", 0.0, 0.3333, 0.3793], ["H", 0.1667, 0.6667, 0.355], ["H", 0.3333, 0.0, 0.355], ["H", 0.1667, 0.1667, 0.355], ["H", 0.3333, 0.5, 0.355], ["H", 0.5, 0.8333, 0.355], ["H", 0.5, 0.3333, 0.355], ["H", 0.6667, 0.6667, 0.355], ["H", 0.8333, 0.0, 0.355], ["H", 0.6667, 0.1667, 0.355], ["H", 0.8333, 0.5, 0.355], ["H", 0.0, 0.8333, 0.355], ["H", 0.0, 0.3333, 0.355], ["Si", 0.9992, 0.5033, 0.9994], ["Si", 0.1663, 0.8332, 0.0018], ["Si", 0.004, 0.0096, 0.9971], ["Si", 0.168, 0.3348, 0.0008], ["Si", 0.3332, 0.6664, 0.0018], ["Si", 0.3369, 0.1618, 0.0007], ["Si", 0.4947, 0.4992, 0.001], ["Si", 0.6642, 0.8318, 0.0008], ["Si", 0.4968, 0.9937, 0.0011], ["Si", 0.6648, 0.3313, 0.9987], ["Si", 0.8276, 0.6698, 0.9986], ["Si", 0.8327, 0.1729, 0.9986], ["C", 0.1654, 0.666, 0.0148], ["C", 0.3326, 0.9969, 0.016], ["C", 0.1707, 0.1685, 0.0138], ["C", 0.3308, 0.4997, 0.0157], ["C", 0.4998, 0.8317, 0.0158], ["C", 0.4999, 0.3336, 0.0138], ["C", 0.6627, 0.6653, 0.015], ["C", 0.8335, 0.0027, 0.0124], ["C", 0.6633, 0.165, 0.0139], ["C", 0.8308, 0.501, 0.0129], ["C", 0.9983, 0.8367, 0.0126], ["C", 0.0011, 0.3364, 0.0139], ["Si", 0.1661, 0.6661, 0.0575], ["Si", 0.3333, 0.9996, 0.0579], ["Si", 0.1673, 0.1666, 0.0569], ["Si", 0.3328, 0.4998, 0.0579], ["Si", 0.5002, 0.8332, 0.0579], ["Si", 0.5002, 0.3335, 0.057], ["Si", 0.6661, 0.6663, 0.0574], ["Si", 0.8337, 0.0008, 0.0562], ["Si", 0.6662, 0.1664, 0.0568], ["Si", 0.8327, 0.5001, 0.0564], ["Si", 0.9993, 0.8343, 0.0564], ["Si", 0.0001, 0.334, 0.0569], ["C", 0.1667, 0.5, 0.0714], ["C", 0.3333, 0.8333, 0.0714], ["C", 0.1667, 1.0, 0.0714], ["C", 0.3333, 0.3333, 0.0714], ["C", 0.5, 0.6667, 0.0714], ["C", 0.5, 0.1667, 0.0714], ["C", 0.6667, 0.5, 0.0714], ["C", 0.8333, 0.8333, 0.0714], ["C", 0.6667, 1.0, 0.0714], ["C", 0.8333, 0.3333, 0.0714], ["C", 0.0, 0.6667, 0.0714], ["C", 0.0, 0.1667, 0.0714], ["Si", 0.1667, 0.5, 0.1144], ["Si", 0.3333, 0.8333, 0.1144], ["Si", 0.1667, 1.0, 0.1144], ["Si", 0.3333, 0.3333, 0.1144], ["Si", 0.5, 0.6667, 0.1144], ["Si", 0.5, 0.1667, 0.1144], ["Si", 0.6667, 0.5, 0.1144], ["Si", 0.8333, 0.8333, 0.1144], ["Si", 0.6667, 1.0, 0.1144], ["Si", 0.8333, 0.3333, 0.1144], ["Si", 0.0, 0.6667, 0.1144], ["Si", 0.0, 0.1667, 0.1144], ["C", 0.1667, 0.6667, 0.1287], ["C", 0.3333, 0.0, 0.1287], ["C", 0.1667, 0.1667, 0.1287], ["C", 0.3333, 0.5, 0.1287], ["C", 0.5, 0.8333, 0.1287], ["C", 0.5, 0.3333, 0.1287], ["C", 0.6667, 0.6667, 0.1287], ["C", 0.8333, 0.0, 0.1287], ["C", 0.6667, 0.1667, 0.1287], ["C", 0.8333, 0.5, 0.1287], ["C", 0.0, 0.8333, 0.1287], ["C", 0.0, 0.3333, 0.1287], ["Si", 0.1667, 0.6667, 0.1716], ["Si", 0.3333, 0.0, 0.1716], ["Si", 0.1667, 0.1667, 0.1716], ["Si", 0.3333, 0.5, 0.1716], ["Si", 0.5, 0.8333, 0.1716], ["Si", 0.5, 0.3333, 0.1716], ["Si", 0.6667, 0.6667, 0.1716], ["Si", 0.8333, 0.0, 0.1716], ["Si", 0.6667, 0.1667, 0.1716], ["Si", 0.8333, 0.5, 0.1716], ["Si", 0.0, 0.8333, 0.1716], ["Si", 0.0, 0.3333, 0.1716], ["C", 1.0, 0.5, 0.1857], ["C", 0.1667, 0.8333, 0.1857], ["C", 0.0, 0.0, 0.1857], ["C", 0.1667, 0.3333, 0.1857], ["C", 0.3333, 0.6667, 0.1857], ["C", 0.3333, 0.1667, 0.1857], ["C", 0.5, 0.5, 0.1857], ["C", 0.6667, 0.8333, 0.1857], ["C", 0.5, 1.0, 0.1857], ["C", 0.6667, 0.3333, 0.1857], ["C", 0.8333, 0.6667, 0.1857], ["C", 0.8333, 0.1667, 0.1857], ["Si", 1.0, 0.5, 0.2287], ["Si", 0.1667, 0.8333, 0.2287], ["Si", 0.0, 0.0, 0.2287], ["Si", 0.1667, 0.3333, 0.2287], ["Si", 0.3333, 0.6667, 0.2287], ["Si", 0.3333, 0.1667, 0.2287], ["Si", 0.5, 0.5, 0.2287], ["Si", 0.6667, 0.8333, 0.2287], ["Si", 0.5, 1.0, 0.2287], ["Si", 0.6667, 0.3333, 0.2287], ["Si", 0.8333, 0.6667, 0.2287], ["Si", 0.8333, 0.1667, 0.2287], ["C", 0.1667, 0.6667, 0.243], ["C", 0.3333, 0.0, 0.243], ["C", 0.1667, 0.1667, 0.243], ["C", 0.3333, 0.5, 0.243], ["C", 0.5, 0.8333, 0.243], ["C", 0.5, 0.3333, 0.243], ["C", 0.6667, 0.6667, 0.243], ["C", 0.8333, 0.0, 0.243], ["C", 0.6667, 0.1667, 0.243], ["C", 0.8333, 0.5, 0.243], ["C", 0.0, 0.8333, 0.243], ["C", 0.0, 0.3333, 0.243], ["H", 0.1667, 0.6667, 0.2673], ["H", 0.3333, 0.0, 0.2673], ["H", 0.1667, 0.1667, 0.2673], ["H", 0.3333, 0.5, 0.2673], ["H", 0.5, 0.8333, 0.2673], ["H", 0.5, 0.3333, 0.2673], ["H", 0.6667, 0.6667, 0.2673], ["H", 0.8333, 0.0, 0.2673], ["H", 0.6667, 0.1667, 0.2673], ["H", 0.8333, 0.5, 0.2673], ["H", 0.0, 0.8333, 0.2673], ["H", 0.0, 0.3333, 0.2673], ["Ti", 0.6336, 0.9132, 0.8839], ["O", 0.4202, 0.795, 0.7153], ["O", 0.5732, 0.4591, 0.8697], ["O", 0.8607, 0.3798, 0.7121], ["Be", 0.3699, 0.0583, 0.6754], ["O", 0.7011, 0.8752, 0.6599], ["Be", 0.5164, 0.4721, 0.8395], ["O", 0.4971, 0.3317, 0.7103], ["O", 0.2947, 0.6843, 0.8412], ["Ti", 0.8552, 0.0231, 0.6815], ["Be", 0.0788, 0.6844, 0.9468], ["Ti", 0.7882, 0.7559, 0.729], ["Be", 0.7003, 0.8464, 0.7952], ["O", 0.9206, 0.9302, 0.7122], ["Ti", 0.1932, 0.8712, 0.8907], ["O", 0.5454, 0.7253, 0.868], ["O", 0.5608, 0.53, 0.7534], ["O", 0.0307, 0.5999, 0.8624], ["Be", 0.1009, 0.1942, 0.9438], ["Be", 0.4838, 0.6614, 0.9025], ["Ti", 0.1872, 0.378, 0.8241], ["O", 0.8388, 0.9717, 0.8847], ["O", 0.2002, 0.3394, 0.6593], ["O", 0.1889, 0.1787, 0.7081], ["O", 0.1798, 0.8317, 0.9646], ["Be", 0.4469, 0.047, 0.8042], ["Ti", 0.4645, 0.5399, 0.7842], ["O", 0.5036, 0.8137, 0.9155], ["Be", 0.2556, 0.5084, 0.737], ["O", 0.0874, 0.434, 0.8026], ["Be", 0.1825, 0.1853, 0.6731], ["O", 0.0246, 0.0505, 0.9611], ["Be", 0.2461, 0.9732, 0.7369], ["O", 0.5888, 0.997, 0.8557], ["O", 0.1519, 0.4165, 0.8645], ["Be", 0.1807, 0.3954, 0.9003], ["O", 0.1832, 0.3457, 0.9629], ["O", 0.0013, 0.5732, 0.7603], ["O", 0.1021, 0.7351, 0.8111], ["O", 0.8411, 0.2093, 0.963], ["O", 0.3285, 0.979, 0.9156], ["Be", 0.9032, 0.9753, 0.7772], ["Ti", 0.8542, 0.3486, 0.9315], ["O", 0.8556, 0.6266, 0.7256], ["O", 0.6115, 0.1728, 0.8122], ["Ti", 0.3017, 0.8021, 0.6894], ["O", 0.3198, 0.1574, 0.6585], ["Be", 0.6917, 0.1282, 0.8368], ["O", 0.3462, 0.6155, 0.7663], ["Be", 0.6899, 0.5927, 0.889], ["Be", 0.6905, 0.7067, 0.9477], ["Be", 0.2636, 0.8061, 0.8255], ["O", 0.0179, 0.3685, 0.9121], ["O", 0.8214, 0.9992, 0.804], ["Be", 0.8482, 0.4783, 0.7383], ["O", 0.3411, 0.5062, 0.915], ["O", 0.8493, 0.7042, 0.8826], ["Be", 0.3381, 0.2235, 0.7209], ["O", 0.1631, 0.8143, 0.656], ["Be", 0.9623, 0.3177, 0.7203], ["O", 0.4716, 0.957, 0.9642], ["O", 0.8605, 0.1929, 0.8453], ["Be", 0.3098, 0.079, 0.8454], ["O", 0.6724, 0.3597, 0.6617], ["Be", 0.8332, 0.3983, 0.6787], ["Be", 0.3188, 0.507, 0.9513], ["Be", 0.9352, 0.6073, 0.8906], ["O", 0.3339, 0.1074, 0.8106], ["O", 0.487, 0.482, 0.6606], ["Be", 0.5002, 0.2605, 0.9466], ["O", 0.4575, 0.9918, 0.6601], ["Be", 0.4838, 0.4743, 0.9286], ["O", 0.1222, 0.2159, 0.907], ["Be", 0.081, 0.7268, 0.7776], ["Be", 0.9866, 0.6086, 0.8296], ["Be", 0.5499, 0.3934, 0.678], ["Be", 0.4922, 0.8214, 0.9506], ["Be", 0.3291, 0.4942, 0.6748], ["O", 0.9284, 0.1593, 0.7139], ["O", 0.2797, 0.9239, 0.8523], ["O", 0.7643, 0.1619, 0.9043], ["O", 0.0197, 0.0496, 0.6581], ["Be", 0.9249, 0.123, 0.8238], ["O", 0.5676, 0.4499, 0.8086], ["O", 0.112, 0.6868, 0.7025], ["O", 0.469, 0.328, 0.9198], ["O", 0.6143, 0.6294, 0.9168], ["Be", 0.3332, 0.9739, 0.9507], ["O", 0.3953, 0.5095, 0.8309], ["Be", 0.4143, 0.7634, 0.7856], ["O", 0.0943, 0.4061, 0.7419], ["O", 0.0483, 0.0782, 0.7632], ["Ti", 0.6825, 0.3708, 0.7994], ["O", 0.6534, 0.3207, 0.9614], ["O", 0.7864, 0.8168, 0.7696], ["O", 0.0739, 0.7064, 0.9132], ["O", 0.3194, 0.1347, 0.7517], ["O", 0.807, 0.6827, 0.9625], ["O", 0.6972, 0.3848, 0.7577], ["O", 0.0819, 0.9635, 0.8876], ["O", 0.3464, 0.5249, 0.7091], ["Be", 0.9131, 0.8697, 0.8851], ["Ti", 0.225, 0.1576, 0.7842], ["Be", 0.0654, 0.4749, 0.7697], ["O", 0.3446, 0.6615, 0.9643], ["Be", 0.1566, 0.5702, 0.8582], ["O", 0.3276, 0.6489, 0.6598], ["O", 0.6402, 0.8121, 0.9635], ["O", 0.8749, 0.6785, 0.6606], ["O", 0.8421, 0.4847, 0.817], ["O", 0.5406, 0.7455, 0.8033], ["Be", 0.037, 0.0993, 0.7259], ["Be", 0.5879, 0.4128, 0.7388], ["Be", 0.0337, 0.6945, 0.7314], ["O", 0.313, 0.9806, 0.7054], ["Ti", 0.9221, 0.1938, 0.8863], ["O", 0.4695, 0.4975, 0.964], ["O", 0.3877, 0.8856, 0.797], ["O", 0.8375, 0.1685, 0.6596], ["O", 0.0918, 0.1767, 0.8231], ["O", 0.2922, 0.3499, 0.7845], ["Be", 0.4732, 0.6844, 0.7125], ["O", 0.323, 0.1934, 0.8693], ["O", 0.3614, 0.1387, 0.9642], ["Be", 0.0194, 0.6765, 0.6716], ["O", 0.9998, 0.5259, 0.9619], ["Be", 0.182, 0.13, 0.8889], ["O", 0.9752, 0.501, 0.6589], ["Be", 0.46, 0.3176, 0.8855], ["Be", 0.4393, 0.6779, 0.8395], ["O", 0.6321, 0.7291, 0.7116], ["O", 0.1241, 0.8382, 0.7518], ["O", 0.8197, 0.4619, 0.9085]]}, "structure_after_r2scan": {"lattice_angstrom": [[9.228, 5.328, 0.0], [-9.228, 5.328, 0.0], [0.0, 0.0, 44.034]], "sites_fractional": [["Si", 0.9964, 0.4987, 0.6218], ["Si", 0.1664, 0.8315, 0.6199], ["Si", 0.0037, 0.0068, 0.6205], ["Si", 0.1717, 0.3355, 0.622], ["Si", 0.3324, 0.6641, 0.6224], ["Si", 0.3319, 0.1647, 0.6205], ["Si", 0.5007, 0.4994, 0.6231], ["Si", 0.6719, 0.8393, 0.6234], ["Si", 0.494, 0.998, 0.6233], ["Si", 0.6687, 0.3388, 0.6231], ["Si", 0.8414, 0.6706, 0.6247], ["Si", 0.8338, 0.1675, 0.6224], ["C", 0.1659, 0.6634, 0.6073], ["C", 0.3326, 0.9998, 0.6068], ["C", 0.1698, 0.17, 0.6067], ["C", 0.3365, 0.5014, 0.6078], ["C", 0.5008, 0.8342, 0.6096], ["C", 0.5007, 0.3333, 0.6085], ["C", 0.6698, 0.6685, 0.6108], ["C", 0.8351, 0.0028, 0.6072], ["C", 0.6649, 0.1676, 0.61], ["C", 0.8326, 0.5014, 0.6075], ["C", 0.0015, 0.8377, 0.6079], ["C", 0.0022, 0.334, 0.6089], ["Si", 0.1663, 0.6654, 0.5649], ["Si", 0.3332, 0.9999, 0.5646], ["Si", 0.1672, 0.1672, 0.5645], ["Si", 0.3339, 0.5003, 0.5651], ["Si", 0.5002, 0.8335, 0.5659], ["Si", 0.5005, 0.3335, 0.5653], ["Si", 0.6675, 0.667, 0.5663], ["Si", 0.8334, 0.0003, 0.5649], ["Si", 0.6661, 0.1668, 0.5659], ["Si", 0.8328, 0.5003, 0.5652], ["Si", 0.9996, 0.8339, 0.5651], ["Si", 0.0006, 0.3335, 0.5655], ["C", 0.1667, 0.5, 0.551], ["C", 0.3333, 0.8333, 0.551], ["C", 0.1667, 1.0, 0.551], ["C", 0.3333, 0.3333, 0.551], ["C", 0.5, 0.6667, 0.551], ["C", 0.5, 0.1667, 0.551], ["C", 0.6667, 0.5, 0.551], ["C", 0.8333, 0.8333, 0.551], ["C", 0.6667, 1.0, 0.551], ["C", 0.8333, 0.3333, 0.551], ["C", 0.0, 0.6667, 0.551], ["C", 0.0, 0.1667, 0.551], ["Si", 0.1667, 0.5, 0.508], ["Si", 0.3333, 0.8333, 0.508], ["Si", 0.1667, 1.0, 0.508], ["Si", 0.3333, 0.3333, 0.508], ["Si", 0.5, 0.6667, 0.508], ["Si", 0.5, 0.1667, 0.508], ["Si", 0.6667, 0.5, 0.508], ["Si", 0.8333, 0.8333, 0.508], ["Si", 0.6667, 1.0, 0.508], ["Si", 0.8333, 0.3333, 0.508], ["Si", 0.0, 0.6667, 0.508], ["Si", 0.0, 0.1667, 0.508], ["C", 0.1667, 0.6667, 0.4937], ["C", 0.3333, 0.0, 0.4937], ["C", 0.1667, 0.1667, 0.4937], ["C", 0.3333, 0.5, 0.4937], ["C", 0.5, 0.8333, 0.4937], ["C", 0.5, 0.3333, 0.4937], ["C", 0.6667, 0.6667, 0.4937], ["C", 0.8333, 0.0, 0.4937], ["C", 0.6667, 0.1667, 0.4937], ["C", 0.8333, 0.5, 0.4937], ["C", 0.0, 0.8333, 0.4937], ["C", 0.0, 0.3333, 0.4937], ["Si", 0.1667, 0.6667, 0.4508], ["Si", 0.3333, 0.0, 0.4508], ["Si", 0.1667, 0.1667, 0.4508], ["Si", 0.3333, 0.5, 0.4508], ["Si", 0.5, 0.8333, 0.4508], ["Si", 0.5, 0.3333, 0.4508], ["Si", 0.6667, 0.6667, 0.4508], ["Si", 0.8333, 0.0, 0.4508], ["Si", 0.6667, 0.1667, 0.4508], ["Si", 0.8333, 0.5, 0.4508], ["Si", 0.0, 0.8333, 0.4508], ["Si", 0.0, 0.3333, 0.4508], ["C", 1.0, 0.5, 0.4366], ["C", 0.1667, 0.8333, 0.4366], ["C", 0.0, 0.0, 0.4366], ["C", 0.1667, 0.3333, 0.4366], ["C", 0.3333, 0.6667, 0.4366], ["C", 0.3333, 0.1667, 0.4366], ["C", 0.5, 0.5, 0.4366], ["C", 0.6667, 0.8333, 0.4366], ["C", 0.5, 1.0, 0.4366], ["C", 0.6667, 0.3333, 0.4366], ["C", 0.8333, 0.6667, 0.4366], ["C", 0.8333, 0.1667, 0.4366], ["Si", 1.0, 0.5, 0.3936], ["Si", 0.1667, 0.8333, 0.3936], ["Si", 0.0, 0.0, 0.3936], ["Si", 0.1667, 0.3333, 0.3936], ["Si", 0.3333, 0.6667, 0.3936], ["Si", 0.3333, 0.1667, 0.3936], ["Si", 0.5, 0.5, 0.3936], ["Si", 0.6667, 0.8333, 0.3936], ["Si", 0.5, 1.0, 0.3936], ["Si", 0.6667, 0.3333, 0.3936], ["Si", 0.8333, 0.6667, 0.3936], ["Si", 0.8333, 0.1667, 0.3936], ["C", 0.1667, 0.6667, 0.3793], ["C", 0.3333, 0.0, 0.3793], ["C", 0.1667, 0.1667, 0.3793], ["C", 0.3333, 0.5, 0.3793], ["C", 0.5, 0.8333, 0.3793], ["C", 0.5, 0.3333, 0.3793], ["C", 0.6667, 0.6667, 0.3793], ["C", 0.8333, 0.0, 0.3793], ["C", 0.6667, 0.1667, 0.3793], ["C", 0.8333, 0.5, 0.3793], ["C", 0.0, 0.8333, 0.3793], ["C", 0.0, 0.3333, 0.3793], ["H", 0.1667, 0.6667, 0.355], ["H", 0.3333, 0.0, 0.355], ["H", 0.1667, 0.1667, 0.355], ["H", 0.3333, 0.5, 0.355], ["H", 0.5, 0.8333, 0.355], ["H", 0.5, 0.3333, 0.355], ["H", 0.6667, 0.6667, 0.355], ["H", 0.8333, 0.0, 0.355], ["H", 0.6667, 0.1667, 0.355], ["H", 0.8333, 0.5, 0.355], ["H", 0.0, 0.8333, 0.355], ["H", 0.0, 0.3333, 0.355], ["Si", 0.9986, 0.5015, 0.9995], ["Si", 0.1655, 0.8313, 0.0015], ["Si", 0.0033, 0.0072, 0.9972], ["Si", 0.1672, 0.3326, 0.0009], ["Si", 0.3326, 0.6643, 0.0016], ["Si", 0.3361, 0.16, 0.0008], ["Si", 0.4944, 0.497, 0.0011], ["Si", 0.6639, 0.8299, 0.0007], ["Si", 0.4966, 0.9918, 0.001], ["Si", 0.6645, 0.3296, 0.9989], ["Si", 0.8275, 0.6682, 0.9986], ["Si", 0.8322, 0.1706, 0.9987], ["C", 0.1652, 0.6646, 0.0146], ["C", 0.332, 0.9949, 0.0157], ["C", 0.1702, 0.1667, 0.0139], ["C", 0.3305, 0.498, 0.0156], ["C", 0.4994, 0.8299, 0.0156], ["C", 0.4995, 0.3318, 0.0138], ["C", 0.6625, 0.6636, 0.0149], ["C", 0.8329, 0.0009, 0.0123], ["C", 0.663, 0.1632, 0.0138], ["C", 0.8307, 0.4996, 0.0128], ["C", 0.9983, 0.8351, 0.0125], ["C", 0.0005, 0.3347, 0.0138], ["Si", 0.1662, 0.6658, 0.0574], ["Si", 0.3331, 0.9991, 0.0578], ["Si", 0.1674, 0.1664, 0.0569], ["Si", 0.3327, 0.4996, 0.0578], ["Si", 0.5001, 0.8328, 0.0578], ["Si", 0.5001, 0.3332, 0.057], ["Si", 0.6659, 0.6659, 0.0573], ["Si", 0.8334, 0.0003, 0.0562], ["Si", 0.6659, 0.1658, 0.0568], ["Si", 0.8325, 0.4998, 0.0564], ["Si", 0.9993, 0.834, 0.0563], ["Si", 0.0001, 0.3339, 0.0569], ["C", 0.1667, 0.5, 0.0714], ["C", 0.3333, 0.8333, 0.0714], ["C", 0.1667, 1.0, 0.0714], ["C", 0.3333, 0.3333, 0.0714], ["C", 0.5, 0.6667, 0.0714], ["C", 0.5, 0.1667, 0.0714], ["C", 0.6667, 0.5, 0.0714], ["C", 0.8333, 0.8333, 0.0714], ["C", 0.6667, 1.0, 0.0714], ["C", 0.8333, 0.3333, 0.0714], ["C", 0.0, 0.6667, 0.0714], ["C", 0.0, 0.1667, 0.0714], ["Si", 0.1667, 0.5, 0.1144], ["Si", 0.3333, 0.8333, 0.1144], ["Si", 0.1667, 1.0, 0.1144], ["Si", 0.3333, 0.3333, 0.1144], ["Si", 0.5, 0.6667, 0.1144], ["Si", 0.5, 0.1667, 0.1144], ["Si", 0.6667, 0.5, 0.1144], ["Si", 0.8333, 0.8333, 0.1144], ["Si", 0.6667, 1.0, 0.1144], ["Si", 0.8333, 0.3333, 0.1144], ["Si", 0.0, 0.6667, 0.1144], ["Si", 0.0, 0.1667, 0.1144], ["C", 0.1667, 0.6667, 0.1287], ["C", 0.3333, 0.0, 0.1287], ["C", 0.1667, 0.1667, 0.1287], ["C", 0.3333, 0.5, 0.1287], ["C", 0.5, 0.8333, 0.1287], ["C", 0.5, 0.3333, 0.1287], ["C", 0.6667, 0.6667, 0.1287], ["C", 0.8333, 0.0, 0.1287], ["C", 0.6667, 0.1667, 0.1287], ["C", 0.8333, 0.5, 0.1287], ["C", 0.0, 0.8333, 0.1287], ["C", 0.0, 0.3333, 0.1287], ["Si", 0.1667, 0.6667, 0.1716], ["Si", 0.3333, 0.0, 0.1716], ["Si", 0.1667, 0.1667, 0.1716], ["Si", 0.3333, 0.5, 0.1716], ["Si", 0.5, 0.8333, 0.1716], ["Si", 0.5, 0.3333, 0.1716], ["Si", 0.6667, 0.6667, 0.1716], ["Si", 0.8333, 0.0, 0.1716], ["Si", 0.6667, 0.1667, 0.1716], ["Si", 0.8333, 0.5, 0.1716], ["Si", 0.0, 0.8333, 0.1716], ["Si", 0.0, 0.3333, 0.1716], ["C", 1.0, 0.5, 0.1857], ["C", 0.1667, 0.8333, 0.1857], ["C", 0.0, 0.0, 0.1857], ["C", 0.1667, 0.3333, 0.1857], ["C", 0.3333, 0.6667, 0.1857], ["C", 0.3333, 0.1667, 0.1857], ["C", 0.5, 0.5, 0.1857], ["C", 0.6667, 0.8333, 0.1857], ["C", 0.5, 1.0, 0.1857], ["C", 0.6667, 0.3333, 0.1857], ["C", 0.8333, 0.6667, 0.1857], ["C", 0.8333, 0.1667, 0.1857], ["Si", 1.0, 0.5, 0.2287], ["Si", 0.1667, 0.8333, 0.2287], ["Si", 0.0, 0.0, 0.2287], ["Si", 0.1667, 0.3333, 0.2287], ["Si", 0.3333, 0.6667, 0.2287], ["Si", 0.3333, 0.1667, 0.2287], ["Si", 0.5, 0.5, 0.2287], ["Si", 0.6667, 0.8333, 0.2287], ["Si", 0.5, 1.0, 0.2287], ["Si", 0.6667, 0.3333, 0.2287], ["Si", 0.8333, 0.6667, 0.2287], ["Si", 0.8333, 0.1667, 0.2287], ["C", 0.1667, 0.6667, 0.243], ["C", 0.3333, 0.0, 0.243], ["C", 0.1667, 0.1667, 0.243], ["C", 0.3333, 0.5, 0.243], ["C", 0.5, 0.8333, 0.243], ["C", 0.5, 0.3333, 0.243], ["C", 0.6667, 0.6667, 0.243], ["C", 0.8333, 0.0, 0.243], ["C", 0.6667, 0.1667, 0.243], ["C", 0.8333, 0.5, 0.243], ["C", 0.0, 0.8333, 0.243], ["C", 0.0, 0.3333, 0.243], ["H", 0.1667, 0.6667, 0.2673], ["H", 0.3333, 0.0, 0.2673], ["H", 0.1667, 0.1667, 0.2673], ["H", 0.3333, 0.5, 0.2673], ["H", 0.5, 0.8333, 0.2673], ["H", 0.5, 0.3333, 0.2673], ["H", 0.6667, 0.6667, 0.2673], ["H", 0.8333, 0.0, 0.2673], ["H", 0.6667, 0.1667, 0.2673], ["H", 0.8333, 0.5, 0.2673], ["H", 0.0, 0.8333, 0.2673], ["H", 0.0, 0.3333, 0.2673], ["Ti", 0.6316, 0.9033, 0.8837], ["O", 0.4218, 0.789, 0.7149], ["O", 0.5736, 0.4527, 0.8696], ["O", 0.8595, 0.3736, 0.7119], ["Be", 0.364, 0.049, 0.675], ["O", 0.7005, 0.8716, 0.6601], ["Be", 0.5153, 0.4646, 0.8395], ["O", 0.4937, 0.3227, 0.7098], ["O", 0.2904, 0.6722, 0.842], ["Ti", 0.8542, 0.0207, 0.681], ["Be", 0.0814, 0.6811, 0.9464], ["Ti", 0.7894, 0.7509, 0.7277], ["Be", 0.6971, 0.8335, 0.795], ["O", 0.9194, 0.925, 0.7111], ["Ti", 0.1954, 0.8694, 0.8914], ["O", 0.5431, 0.7143, 0.868], ["O", 0.5477, 0.5115, 0.7534], ["O", 0.0214, 0.5786, 0.862], ["Be", 0.1019, 0.1905, 0.9443], ["Be", 0.4825, 0.6545, 0.9026], ["Ti", 0.1822, 0.3643, 0.8242], ["O", 0.8368, 0.9632, 0.8846], ["O", 0.1985, 0.335, 0.6593], ["O", 0.1861, 0.172, 0.7081], ["O", 0.1793, 0.829, 0.964], ["Be", 0.4445, 0.0347, 0.8048], ["Ti", 0.4585, 0.528, 0.7843], ["O", 0.5025, 0.8072, 0.9153], ["Be", 0.2529, 0.5006, 0.7369], ["O", 0.0837, 0.4222, 0.8027], ["Be", 0.181, 0.1809, 0.6729], ["O", 0.024, 0.0464, 0.9611], ["Be", 0.2462, 0.965, 0.7369], ["O", 0.585, 0.9875, 0.8557], ["O", 0.1499, 0.4044, 0.8648], ["Be", 0.1804, 0.3869, 0.9007], ["O", 0.1823, 0.3426, 0.9629], ["O", 0.0009, 0.5649, 0.7603], ["O", 0.0986, 0.7216, 0.8114], ["O", 0.8406, 0.2051, 0.9629], ["O", 0.3328, 0.98, 0.9157], ["Be", 0.898, 0.9652, 0.7768], ["Ti", 0.8546, 0.3466, 0.9327], ["O", 0.8562, 0.6205, 0.7258], ["O", 0.6087, 0.1613, 0.8121], ["Ti", 0.3028, 0.7956, 0.6889], ["O", 0.3174, 0.1518, 0.6586], ["Be", 0.6896, 0.1183, 0.8367], ["O", 0.3405, 0.6048, 0.7664], ["Be", 0.6903, 0.5854, 0.8894], ["Be", 0.6915, 0.7045, 0.9476], ["Be", 0.2596, 0.7937, 0.8263], ["O", 0.0155, 0.3608, 0.9122], ["O", 0.8184, 0.985, 0.8045], ["Be", 0.8462, 0.4707, 0.7382], ["O", 0.3403, 0.5005, 0.915], ["O", 0.8498, 0.6977, 0.8824], ["Be", 0.335, 0.2153, 0.7206], ["O", 0.1635, 0.8122, 0.6563], ["Be", 0.9598, 0.3105, 0.7202], ["O", 0.4709, 0.9537, 0.964], ["O", 0.8573, 0.181, 0.8454], ["Be", 0.3076, 0.07, 0.8455], ["O", 0.6716, 0.357, 0.6615], ["Be", 0.8321, 0.3938, 0.6784], ["Be", 0.3184, 0.5032, 0.9516], ["Be", 0.9349, 0.5984, 0.8902], ["O", 0.3316, 0.0964, 0.8106], ["O", 0.4846, 0.4778, 0.6606], ["Be", 0.5002, 0.2575, 0.9469], ["O", 0.4561, 0.987, 0.66], ["Be", 0.4836, 0.4699, 0.9289], ["O", 0.1237, 0.2103, 0.9075], ["Be", 0.0798, 0.7173, 0.7779], ["Be", 0.982, 0.5925, 0.8293], ["Be", 0.5467, 0.3867, 0.6776], ["Be", 0.4912, 0.817, 0.9506], ["Be", 0.3277, 0.4876, 0.6745], ["O", 0.9259, 0.1528, 0.7142], ["O", 0.2757, 0.9142, 0.8524], ["O", 0.761, 0.1558, 0.9041], ["O", 0.0185, 0.0467, 0.6579], ["Be", 0.9211, 0.1079, 0.8246], ["O", 0.5678, 0.4446, 0.8086], ["O", 0.1129, 0.6813, 0.7025], ["O", 0.4694, 0.324, 0.9197], ["O", 0.6145, 0.624, 0.9168], ["Be", 0.3343, 0.9723, 0.951], ["O", 0.3906, 0.497, 0.8313], ["Be", 0.411, 0.7511, 0.7863], ["O", 0.0918, 0.3971, 0.7419], ["O", 0.0437, 0.0674, 0.7629], ["Ti", 0.6767, 0.359, 0.7991], ["O", 0.6536, 0.3183, 0.9614], ["O", 0.7806, 0.8085, 0.7681], ["O", 0.0783, 0.6997, 0.9123], ["O", 0.3171, 0.1269, 0.7515], ["O", 0.8079, 0.6807, 0.9624], ["O", 0.6943, 0.3767, 0.7573], ["O", 0.0812, 0.9583, 0.8879], ["O", 0.3427, 0.5176, 0.709], ["Be", 0.9125, 0.8631, 0.8854], ["Ti", 0.2204, 0.1452, 0.7842], ["Be", 0.0633, 0.4653, 0.7698], ["O", 0.3438, 0.658, 0.964], ["Be", 0.1517, 0.556, 0.8585], ["O", 0.3265, 0.6461, 0.6598], ["O", 0.6396, 0.8088, 0.9633], ["O", 0.8759, 0.6765, 0.6606], ["O", 0.8386, 0.4702, 0.8158], ["O", 0.5377, 0.7325, 0.8033], ["Be", 0.0342, 0.0925, 0.7257], ["Be", 0.5824, 0.4007, 0.7385], ["Be", 0.0339, 0.6872, 0.7314], ["O", 0.312, 0.974, 0.7055], ["Ti", 0.9182, 0.1862, 0.887], ["O", 0.4681, 0.4933, 0.964], ["O", 0.384, 0.873, 0.7976], ["O", 0.8368, 0.1663, 0.6596], ["O", 0.0881, 0.1627, 0.8235], ["O", 0.287, 0.337, 0.7852], ["Be", 0.4715, 0.6755, 0.7121], ["O", 0.3231, 0.1854, 0.8694], ["O", 0.3612, 0.1365, 0.9642], ["Be", 0.0197, 0.6732, 0.6714], ["O", 0.9997, 0.5229, 0.9616], ["Be", 0.1824, 0.1244, 0.8894], ["O", 0.9747, 0.4983, 0.6589], ["Be", 0.4605, 0.3111, 0.8855], ["Be", 0.4333, 0.6634, 0.8405], ["O", 0.6287, 0.7131, 0.7109], ["O", 0.124, 0.8303, 0.7521], ["O", 0.8185, 0.4564, 0.9087]]}, "definitions": "The barrier for holes is the channel's valence edge less the insulator's, and that for electrons is the insulator's conduction edge less the channel's. By our own rule, the glass's valence edge passes over one filled level for every 20 anions, which in oxides usually puts it 0.2 to 0.7 eV under the highest, and with nitrogen can put it further. Its conduction edge passes over up to as many empty levels that are spread over fewer than ten atoms.", "run_times": ["r²SCAN and HSE06 on the channel's crystal (8 atoms): 8 s on 16 vCPUs (Intel Xeon).", "melt, quench and vibrations of the glass with PET-MAD, 6 runs (132 atoms): 2,782 to 10,249 s each on 4 vCPUs (AMD EPYC).", "r²SCAN relaxation of the glass in the DFT code, 6 runs (132 atoms): 163 to 365 s each on 16 vCPUs (AMD EPYC, Intel Xeon).", "levels of the glass in the DFT code, once with HSE06 and twice with dielectric-dependent PBE0, 6 runs (132 atoms): 193 to 381 s each on 16 vCPUs (AMD EPYC).", "melt and quench of the insulator on the channel with PET-MAD, 10 runs (301 atoms): 972 to 2,276 s each on 16 vCPUs (AMD EPYC).", "r²SCAN relaxation of the stack in the DFT code, 10 runs (397 atoms): 148 to 316 s each on 16 vCPUs (AMD EPYC, Intel Xeon)."]}